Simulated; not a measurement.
{"material": "amorphous Al₀.₈Si₀.₂N₁.₀₇ on monolayer WSe₂", "family": "amorphous insulators on monolayer channels", "design": {"channel": "WSe2", "host": "Al", "guest": "Si", "share": 0.2, "nitrogen": 1}, "what": "one cell of amorphous Al₀.₈Si₀.₂N₁.₀₇", "formula": "Al48N64Si12", "method": "Quenched from the melt with the learned potential PET-MAD, which also gave the vibrations, and relaxed with its cell in r²SCAN (our DFT code). The gap with vibrations is from one snapshot, so its difference from the gap at rest is noisy. A gap is at Γ. It passes over one filled level for every 20 anions, and up to as many empty ones that are spread over fewer than ten atoms. Our DFT code is version 0.2.0, and VASP is version 6.6.1, in our patched build r10. PET-MAD gives forces in two ways, as the gradient of its energy and by a quicker direct prediction, which needn't agree with it. This cell was quenched with the gradient, and the glasses in the method's own check against measurements with the direct forces. The optical permittivity is from r²SCAN in VASP.", "check_against_measurements": {"summary": "This method failed its check, against 20 barriers for holes by photoemission on MoS₂ and WS₂ of one or more layers. A change of insulator was 1.31 eV off (root mean square), where 0.5 was allowed and predicting no change gives 1.28. The values were 1.0 eV off, and the worst, one each of TiO₂ and ZnO, 2.5 eV. Three changes of channel on silica were 0.95 eV off, against 0.57. Six conduction edges by internal photoemission were from 0.4 eV too low to 1.4 eV too high. These figures are from before hydrogen was tethered to the anions in the melt. The channel's gap, which the barrier for electrons subtracts, is unchecked, as are the density, the permittivity and the bonds.", "properties": {}}, "caveats": ["By our own rule, a cell is partly crystallised if its cations' strongest Bragg peak is over half a perfect crystal's. Glassy ones have 0.15 to 0.4 of it, and some lie between.", "The hybrid's gaps of these glasses can miss those of real films by about 2 eV either way. Silica's is 9.9 eV against a measured 8.9 (Afanas'ev and Stesmans, 2000)."], "quench_ps": 13.8, "partly_crystallised": false, "density_g_cm3": 3.098, "optical_permittivity_zz": 4.395, "gap_ev": {"r2scan": 2.883, "hse06": 3.65, "dielectric_dependent_pbe0": 4.207, "dielectric_dependent_pbe0_with_vibrations": 3.975}, "cations": {"Al": {"anions_around": 4.146, "median_bond_angstrom": 1.907}, "Si": {"anions_around": 4.0, "median_bond_angstrom": 1.75}}, "largest_force_left_ev_angstrom": 0.035, "structure_from_learned_potential": {"lattice_angstrom": [[11.079, 0.0, 0.0], [0.0, 11.079, 0.0], [0.0, 0.0, 11.079]], "sites_fractional": [["Si", 0.9164, 0.7053, 0.9256], ["N", 0.5167, 0.3365, 0.0917], ["Al", 0.1395, 0.0173, 0.8111], ["N", 0.0385, 0.3826, 0.593], ["Al", 0.359, 0.4186, 0.8172], ["N", 0.3766, 0.2625, 0.2775], ["N", 0.0856, 0.3907, 0.9192], ["Al", 0.4436, 0.5699, 0.5647], ["Al", 0.7997, 0.897, 0.453], ["N", 0.3198, 0.4704, 0.4807], ["Si", 0.8893, 0.9344, 0.7445], ["N", 0.3854, 0.0107, 0.9929], ["Al", 0.534, 0.2146, 0.2425], ["Al", 0.0031, 0.6734, 0.4802], ["N", 0.8369, 0.0233, 0.0291], ["Al", 0.753, 0.8808, 0.9696], ["N", 0.2793, 0.4712, 0.1919], ["Al", 0.2908, 0.6054, 0.0875], ["N", 0.6902, 0.6564, 0.7497], ["Al", 0.3601, 0.3332, 0.578], ["N", 0.1164, 0.6193, 0.0958], ["N", 0.6212, 0.2403, 0.3831], ["N", 0.0178, 0.6035, 0.3195], ["Al", 0.0149, 0.2324, 0.2261], ["N", 0.849, 0.2869, 0.9654], ["N", 0.229, 0.0058, 0.2604], ["Al", 0.6202, 0.4102, 0.4334], ["Si", 0.2692, 0.0738, 0.5961], ["N", 0.9735, 0.3972, 0.1687], ["N", 0.6184, 0.4162, 0.8677], ["N", 0.1995, 0.7723, 0.3178], ["Al", 0.5823, 0.5814, 0.8762], ["Al", 0.1045, 0.3215, 0.7474], ["N", 0.8487, 0.1946, 0.2435], ["N", 0.0138, 0.8555, 0.1979], ["N", 0.6423, 0.1636, 0.9419], ["Al", 0.7775, 0.3976, 0.8605], ["Al", 0.5185, 0.8265, 0.4884], ["Si", 0.5847, 0.4668, 0.1504], ["N", 0.265, 0.2225, 0.0254], ["Al", 0.8425, 0.8001, 0.2134], ["N", 0.524, 0.8975, 0.6466], ["Al", 0.716, 0.6643, 0.5808], ["Si", 0.0873, 0.9557, 0.5619], ["N", 0.0076, 0.8868, 0.4451], ["Si", 0.12, 0.2376, 0.9719], ["Al", 0.5119, 0.7472, 0.0457], ["N", 0.4943, 0.7287, 0.8834], ["Al", 0.3734, 0.4355, 0.3269], ["N", 0.7691, 0.9308, 0.29], ["Al", 0.1181, 0.748, 0.7287], ["N", 0.0337, 0.6512, 0.8351], ["Al", 0.2334, 0.065, 0.0883], ["Al", 0.6341, 0.6447, 0.3623], ["N", 0.5967, 0.079, 0.1766], ["N", 0.299, 0.5438, 0.927], ["N", 0.7971, 0.9527, 0.6162], ["N", 0.2686, 0.7863, 0.7964], ["N", 0.7688, 0.6556, 0.2615], ["Al", 0.005, 0.9885, 0.0567], ["Al", 0.2514, 0.7525, 0.4847], ["N", 0.8622, 0.8265, 0.8466], ["N", 0.8035, 0.4142, 0.4136], ["Si", 0.802, 0.1183, 0.6336], ["N", 0.6176, 0.8678, 0.0766], ["Al", 0.3558, 0.8731, 0.6779], ["Al", 0.5429, 0.1952, 0.5255], ["N", 0.8489, 0.5473, 0.9341], ["N", 0.6459, 0.13, 0.6381], ["N", 0.3601, 0.1667, 0.5134], ["Al", 0.8503, 0.5876, 0.7447], ["Al", 0.2627, 0.1686, 0.3529], ["N", 0.7912, 0.4273, 0.701], ["Al", 0.8559, 0.5085, 0.2846], ["Al", 0.1773, 0.4868, 0.5774], ["Al", 0.3663, 0.654, 0.8182], ["N", 0.1129, 0.2458, 0.3549], ["N", 0.0429, 0.9088, 0.706], ["N", 0.1187, 0.1066, 0.5731], ["N", 0.1474, 0.9528, 0.972], ["Si", 0.6325, 0.9929, 0.7008], ["N", 0.5345, 0.4973, 0.2967], ["N", 0.3487, 0.7657, 0.095], ["Al", 0.0366, 0.2337, 0.5032], ["Al", 0.3367, 0.8518, 0.2447], ["N", 0.112, 0.1777, 0.8314], ["Al", 0.7884, 0.2463, 0.3909], ["Al", 0.6008, 0.921, 0.237], ["N", 0.06, 0.147, 0.0904], ["N", 0.6075, 0.5589, 0.5145], ["Si", 0.0842, 0.7097, 0.2178], ["Al", 0.109, 0.4844, 0.2166], ["N", 0.8449, 0.7484, 0.0552], ["N", 0.4802, 0.8535, 0.3265], ["N", 0.8558, 0.0895, 0.7836], ["N", 0.4549, 0.5353, 0.7333], ["N", 0.1398, 0.6608, 0.5767], ["N", 0.68, 0.7805, 0.4699], ["N", 0.3019, 0.0366, 0.7436], ["N", 0.2421, 0.9162, 0.5466], ["Al", 0.5955, 0.7943, 0.7775], ["Al", 0.3459, 0.3251, 0.1238], ["Al", 0.9502, 0.4234, 0.0028], ["N", 0.4298, 0.2737, 0.8508], ["Al", 0.296, 0.8667, 0.9563], ["N", 0.7391, 0.4461, 0.1566], ["Si", 0.1091, 0.9078, 0.3144], ["N", 0.3976, 0.7271, 0.5489], ["N", 0.2499, 0.3844, 0.6974], ["N", 0.8802, 0.6203, 0.5769], ["N", 0.6447, 0.9404, 0.8439], ["N", 0.5848, 0.5942, 0.0567], ["Al", 0.3445, 0.1384, 0.8812], ["Al", 0.1337, 0.5526, 0.9281], ["N", 0.526, 0.3493, 0.5785], ["Si", 0.5547, 0.2913, 0.9361], ["Al", 0.7528, 0.6076, 0.0889], ["Al", 0.8801, 0.4382, 0.5614], ["Al", 0.5562, 0.0229, 0.0123], ["Al", 0.8144, 0.3079, 0.131], ["Al", 0.7681, 0.0633, 0.1862], ["Al", 0.6087, 0.4416, 0.6899], ["Si", 0.7957, 0.1397, 0.9236], ["N", 0.8737, 0.1874, 0.5209]]}, "structure_after_r2scan": {"lattice_angstrom": [[11.248, 0.034, 0.046], [0.034, 11.027, -0.018], [0.046, -0.018, 10.927]], "sites_fractional": [["Si", 0.9199, 0.7043, 0.9234], ["N", 0.516, 0.3349, 0.0906], ["Al", 0.1399, 0.0201, 0.8135], ["N", 0.0367, 0.387, 0.5947], ["Al", 0.3576, 0.4166, 0.8182], ["N", 0.3784, 0.2586, 0.2759], ["N", 0.0879, 0.3919, 0.9209], ["Al", 0.4425, 0.5705, 0.5643], ["Al", 0.7922, 0.8923, 0.4515], ["N", 0.3205, 0.4715, 0.4818], ["Si", 0.891, 0.9331, 0.7419], ["N", 0.3901, 0.0093, 0.9931], ["Al", 0.5352, 0.2128, 0.2399], ["Al", 0.0022, 0.6726, 0.487], ["N", 0.8404, 0.0213, 0.0268], ["Al", 0.7553, 0.8773, 0.968], ["N", 0.2806, 0.4676, 0.1933], ["Al", 0.2922, 0.6053, 0.0929], ["N", 0.681, 0.6595, 0.7512], ["Al", 0.36, 0.3326, 0.578], ["N", 0.1217, 0.6156, 0.1031], ["N", 0.6238, 0.2385, 0.381], ["N", 0.0193, 0.6022, 0.3258], ["Al", 0.0135, 0.2361, 0.2258], ["N", 0.8505, 0.287, 0.9621], ["N", 0.2246, 0.0087, 0.2624], ["Al", 0.619, 0.4064, 0.4341], ["Si", 0.2686, 0.0758, 0.5955], ["N", 0.97, 0.402, 0.1677], ["N", 0.6172, 0.4178, 0.8672], ["N", 0.2005, 0.7732, 0.3192], ["Al", 0.5755, 0.5818, 0.876], ["Al", 0.1031, 0.3236, 0.7486], ["N", 0.8509, 0.1938, 0.242], ["N", 0.0156, 0.8528, 0.1973], ["N", 0.6472, 0.1656, 0.9398], ["Al", 0.7739, 0.395, 0.8589], ["Al", 0.5146, 0.8286, 0.4857], ["Si", 0.5849, 0.4647, 0.1485], ["N", 0.264, 0.221, 0.0202], ["Al", 0.8462, 0.7976, 0.2132], ["N", 0.5218, 0.9002, 0.6474], ["Al", 0.7101, 0.6659, 0.582], ["Si", 0.0896, 0.9585, 0.5617], ["N", 0.0124, 0.8897, 0.4454], ["Si", 0.119, 0.237, 0.9701], ["Al", 0.5105, 0.7481, 0.049], ["N", 0.4881, 0.7303, 0.8857], ["Al", 0.3755, 0.433, 0.327], ["N", 0.7697, 0.9289, 0.2887], ["Al", 0.1212, 0.7508, 0.7346], ["N", 0.0469, 0.6602, 0.8506], ["Al", 0.2311, 0.0663, 0.0894], ["Al", 0.6388, 0.6362, 0.3628], ["N", 0.6033, 0.0799, 0.1721], ["N", 0.3009, 0.542, 0.9305], ["N", 0.7977, 0.9492, 0.6133], ["N", 0.271, 0.7882, 0.797], ["N", 0.7736, 0.6523, 0.2624], ["Al", 0.0074, 0.9884, 0.0575], ["Al", 0.2503, 0.7527, 0.4873], ["N", 0.862, 0.8218, 0.8406], ["N", 0.8027, 0.4138, 0.4133], ["Si", 0.8026, 0.1156, 0.6296], ["N", 0.6197, 0.8646, 0.0751], ["Al", 0.3554, 0.8752, 0.6781], ["Al", 0.5419, 0.1929, 0.5235], ["N", 0.8512, 0.5467, 0.9247], ["N", 0.6484, 0.1273, 0.6325], ["N", 0.3603, 0.1669, 0.5124], ["Al", 0.8327, 0.5872, 0.7469], ["Al", 0.2605, 0.1711, 0.3531], ["N", 0.7833, 0.4263, 0.6975], ["Al", 0.8597, 0.5055, 0.283], ["Al", 0.1775, 0.4871, 0.5779], ["Al", 0.3642, 0.6533, 0.8194], ["N", 0.1143, 0.2588, 0.3519], ["N", 0.0445, 0.912, 0.7076], ["N", 0.122, 0.1098, 0.5646], ["N", 0.1516, 0.9542, 0.9743], ["Si", 0.6327, 0.9923, 0.6996], ["N", 0.5357, 0.4959, 0.2976], ["N", 0.3493, 0.7659, 0.099], ["Al", 0.036, 0.2382, 0.5025], ["Al", 0.3356, 0.8576, 0.2468], ["N", 0.0989, 0.1781, 0.8293], ["Al", 0.7888, 0.2457, 0.3907], ["Al", 0.6016, 0.9229, 0.2354], ["N", 0.0611, 0.148, 0.0917], ["N", 0.6073, 0.5552, 0.5184], ["Si", 0.0866, 0.7069, 0.2231], ["Al", 0.1111, 0.4788, 0.2223], ["N", 0.845, 0.7458, 0.0535], ["N", 0.4765, 0.8697, 0.3271], ["N", 0.8539, 0.0873, 0.7804], ["N", 0.4531, 0.534, 0.7346], ["N", 0.1393, 0.6616, 0.5806], ["N", 0.6725, 0.7781, 0.4666], ["N", 0.2987, 0.0411, 0.7453], ["N", 0.2422, 0.9171, 0.5492], ["Al", 0.5878, 0.7969, 0.7802], ["Al", 0.3464, 0.3225, 0.1211], ["Al", 0.9499, 0.4229, 0.9972], ["N", 0.4336, 0.272, 0.8496], ["Al", 0.2996, 0.8666, 0.9576], ["N", 0.7364, 0.4444, 0.1524], ["Si", 0.1089, 0.9073, 0.3146], ["N", 0.3968, 0.7282, 0.5468], ["N", 0.2488, 0.3822, 0.6982], ["N", 0.8752, 0.6236, 0.5817], ["N", 0.6446, 0.9405, 0.8451], ["N", 0.5847, 0.5948, 0.0571], ["Al", 0.3512, 0.1364, 0.8829], ["Al", 0.1382, 0.5529, 0.9365], ["N", 0.523, 0.3471, 0.5764], ["Si", 0.5566, 0.2912, 0.9341], ["Al", 0.7515, 0.6074, 0.0884], ["Al", 0.8787, 0.4403, 0.5619], ["Al", 0.5607, 0.0202, 0.0073], ["Al", 0.8153, 0.3081, 0.1294], ["Al", 0.7703, 0.0627, 0.1847], ["Al", 0.6058, 0.4409, 0.6866], ["Si", 0.7981, 0.1394, 0.922], ["N", 0.8765, 0.1871, 0.5194]]}, "run_times": ["r²SCAN and HSE06 on the channel in our DFT code, 2 runs (3 to 12 atoms): 24 to 45 s each on 16 vCPUs (AMD EPYC, Intel Xeon).", "melt and quench of the film with PET-MAD, 16 runs (176 atoms): 1,138 to 3,242 s each on 4 vCPUs (AMD EPYC, Intel Xeon).", "relaxation of the sheet on the film with PET-MAD and D3, 16 runs (212 atoms): 374 to 795 s each on 4 vCPUs (AMD EPYC, Intel Xeon).", "r²SCAN+rVV10 relaxation of the stack in our DFT code, 16 runs (212 atoms): 62 to 147 s each on 16 vCPUs (AMD EPYC, Intel Xeon).", "melt, quench and vibrations of the glass with PET-MAD, on its energy's gradient, 6 runs (124 atoms): 4,889 to 4,981 s each on 4 vCPUs (AMD EPYC).", "r²SCAN relaxation of the glass in our DFT code, 6 runs (124 atoms): 65 to 407 s each on 16 vCPUs (AMD EPYC).", "levels of the glass in our DFT code, once with HSE06 and twice with dielectric-dependent PBE0, 6 runs (124 atoms): 93 to 355 s each on 16 vCPUs (AMD EPYC).", "r²SCAN bands of the glass on 2×2×2 k-points in our DFT code (124 atoms): 27 s on 16 vCPUs (AMD EPYC)."]}